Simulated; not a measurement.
{"formula": "Mg17PdGa11", "space_group": "Cm", "property": "orbital make-up of the electronic states", "method": {"name": "r²SCAN, with Löwdin's projections of the states", "program": "our DFT code", "known_error": "In our tests on 61 crystals, our DFT code and VASP agreed within 0.05 eV on a centre and 1 point on a share nine times in ten, but another choice of orbitals often changes a share by 10 to 60% of itself, and typically moves a centre by 0.1 eV, or by 0.3 for an early metal's d and 0.7 for a metal's p."}, "notes": ["Our DFT code projects the states on free atoms' orbitals, made orthogonal by Löwdin's method, and our own script averages over energy, so counts and shares are approximate.", "A shell's centre is the mean energy of the middle 80% of its filled states, over all its element's atoms, and its marks are the means around their 10% and 90% points. Its count includes its share of the bonds, so a formally empty shell has one too.", "Energies are from the Fermi level, and states are counted down to −12 eV, or −17 for Ga 4s and Ga 4p. A shell may have gaps between its marks, so its centre is a mean and needn't be a level. Weight in a distant band can pull a mark far out, and the centre too.", "Densities of states are of both spins, and are converged to about 5%, except beside narrow peaks and in dips. Those at the Fermi level are averaged over about 0.1 eV, so beside a steep edge they take in its tail."], "caution": "Some of these results are doubtful; see the notes after them.", "structure": {"cell": {"a": 10.355, "b": 14.537, "c": 8.921, "beta": 125.11}, "sites": [["Mg", "2a", 0, 0, 0], ["Mg", "2a", 0.0023, 0, 0.35], ["Mg", "2a", 0.3159, 0, 0.0479], ["Mg", "2a", 0.3465, 0, 0.683], ["Mg", "2a", 0.6187, 0, 0.6391], ["Mg", "4b", 0.0166, 0.3037, 0.6598], ["Mg", "4b", 0.047, 0.3605, 0.3467], ["Mg", "4b", 0.2012, 0.1976, 0.0318], ["Mg", "4b", 0.334, 0.334, 0.3505], ["Mg", "4b", 0.3458, 0.3451, 0.7316], ["Mg", "4b", 0.4482, 0.1582, 0.9479], ["Pd", "2a", 0.8149, 0, 0.5222], ["Ga", "2a", 0.6324, 0, 0.1698], ["Ga", "4b", 0.094, 0.0924, 0.7119], ["Ga", "4b", 0.1889, 0.1846, 0.5364], ["Ga", "4b", 0.2272, 0.4058, 0.9786], ["Ga", "4b", 0.2808, 0.09, 0.3426], ["Ga", "4b", 0.4982, 0.3158, 0.1573]], "relaxed_in": "r²SCAN", "starting_structure": "a calculated one from the Open Quantum Materials Database"}, "values": {"filled_shells": {"Pd 4d": {"electrons_per_atom": 9.5, "centre_eV": -3.55, "lower_mark_eV": -4.5, "upper_mark_eV": -2.3}, "Ga 4s": {"electrons_per_atom": 1.4, "centre_eV": -6.41, "lower_mark_eV": -9.4, "upper_mark_eV": -1.7}, "Ga 4p": {"electrons_per_atom": 3.0, "centre_eV": -3.28, "lower_mark_eV": -7.1, "upper_mark_eV": -0.8}}, "states_at_the_fermi_level_per_eV_per_atom": 0.35, "mean_states_per_eV_per_atom_in_ranges_from_the_fermi_level": {"−1.5 to 0 eV": 0.32, "−0.3 to 0 eV": 0.31, "0 to 0.3 eV": 0.33, "0 to 1.5 eV": 0.36}, "shares_at_the_fermi_level_percent": {"Ga 4p": 37, "Ga 4s": 12, "Pd 4d": 2, "the rest": 49}, "states_at_the_fermi_level_per_eV_per_atom_of_its_element": {"Pd 4d": 0.2, "Ga 4s": 0.11, "Ga 4p": 0.35}}, "ground_state": {"method": "r²SCAN", "program": "our DFT code", "energy_above_hull_meV_per_atom": 45, "magnetic_order": "none"}, "notes_on_the_results": {"notes": ["Within 1.5 eV of the Fermi level the density of states, per eV and atom and averaged over about 0.1 eV, is highest (0.43) at +1.30 eV. Within 1.5 eV of the Fermi level it is lowest (0.27) at −0.25 eV.", "The rest of the states lies in shells that aren't named, such as most elements' outer s, or in no orbital, as between the atoms. At the Fermi level it is so large that the named shells are a poor description. Most metals' empty p shells aren't projected on, so their neighbours' counts and shares take in part of that weight."]}, "run_times": {"this_property": ["Our DFT code, r²SCAN single point with density of states (29 atoms, 5×5×5 k-mesh, 9×9×9 k-mesh for the density of states): 11 min on 16 vCPUs (Intel Xeon)."]}}